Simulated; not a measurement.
{"formula": "Tl2UF7", "space_group": "C2/c", "property": "refractive index and optical absorption", "method": {"name": "r²SCAN+U by independent particles, moved to HSE06's gap, without excitons, local fields, phonons or spin–orbit coupling", "program": "dft", "known_error": "We have no test on magnets, and in our tests on 54 other crystals with direct gaps over 1.2 eV, it missed the refractive index measured below the gap by 3% on average."}, "notes": ["In a magnet one shift for all transitions is crude, and those within an ion's own shell, which colour many such crystals, are missing. With Tl and uranium, spin–orbit coupling could lower the edge by anything from almost nothing to about 1.2 eV, and no value from this spectrum is corrected for that. If p, d or f levels of Tl and uranium form a band edge, spin–orbit coupling mixes them, which can brighten a weak or forbidden transition, though not one that parity forbids, and can shrink the spread between polarisations. r²SCAN+U misplaces the f levels of uranium, so the transitions from or to them are unreliable.", "Spin–orbit coupling, which is left out, splits a partly filled f shell, and may change the gap and this spectrum markedly.", "The onsets share the error of HSE06's gap. We have no test on such magnets, and in our tests on four magnetic dioxides of actinides HSE06 missed the measured gap by 0.3 eV on average.", "Coordinates of k are in the reciprocal axes of the conventional cell.", "The remaining notes are on the crystal's structure and ground state.", "The ground state's moments on uranium are the spins alone, without the orbital moments that spin–orbit coupling brings. The real moments on uranium, and their order, may be quite different, or they may vanish.", "In our tests on UO₂, CeO₂ and CeF₃, the gap in r²SCAN+U was about 1 to 3 eV too narrow (against the measured gaps in Chen and Kaltsoyannis, J. Phys. Chem. C 126, 11426, 2022; Lukens et al., Chemical Science, 2023; and Itoh et al., Journal of Luminescence, 2009).", "With spin–orbit coupling a gap in r²SCAN+U is usually too narrow, so it needn't be nearer the real one than the gap without.", "r²SCAN+U can choose the wrong magnetic order, or give one to a crystal that really has none."], "caution": "Some of these results are doubtful; see the notes after them.", "values": {"refractive_index_at_long_wavelengths": 1.74, "electronic_permittivity": 3.02, "refractive_index_at_589_nm": 1.77, "refractive_index_at_589_nm_by_polarisation": {"at 10° from c": 1.75, "along b": 1.77, "nearly perpendicular to the bc plane": 1.79}, "birefringence_at_long_wavelengths": 0.04, "birefringence_at_589_nm": 0.045, "abbe_number": 31, "onset_of_direct_absorption_at_1_per_μm_eV": 3.67, "onset_above_band_gap_eV": 0.01, "onset_of_direct_absorption_at_10_per_μm_eV": 4.68, "direct_absorption_at_589_nm_per_μm": 0, "efficiency_of_an_ideal_solar_cell_0.5_μm_thick_by_direct_absorption_percent": 0.2}, "structure": {"cell": {"a": 14.136, "b": 7.324, "c": 8.923, "beta": 129.04}, "sites": [["Tl", "8f", 0.173, 0.062, 0.2647], ["U", "4e", 0, 0.5718, 0.25], ["F", "4e", 0, 0.8647, 0.25], ["F", "8f", 0.078, 0.3715, 0.0413], ["F", "8f", 0.113, 0.3224, 0.4044], ["F", "8f", 0.171, 0.3671, 0.8251]], "relaxed_in": "r²SCAN+U (U = 1 eV on uranium)", "starting_structure": "a calculated one from the Alexandria database"}, "ground_state": {"method": "r²SCAN+U", "program": "dft", "energy_above_hull_meV_per_atom": 0, "magnetic_order": "antiferromagnetic", "kind_of_order_is_decided_in_this_method": false}, "notes_on_the_results": {"notes": ["Every transition is moved up by 1.52 eV, which makes the least direct gap 3.67 eV, as in HSE06. That is also its band gap, to within 0.02 eV.", "The transition across r²SCAN+U's least direct gap, at a point near k = (0.44, 0, −0.33), is forbidden or nearly so: its Kane energy 2|p|²/m is under 0.01 eV. No transition at that point up to 3.0 eV higher has a mean Kane energy of 1 eV.", "Some polarisation reaches 1 per μm at 3.67 eV, but from 3.72 to 3.92 eV none does, and only at 4.43 eV do they all. The first polarisation lies along b and the last at 17° from c, 90° apart. In between, the strongest absorption falls back to 0.00 per μm, at 3.77 eV.", "Up to 11 eV, the mean ε₂, smoothed by 0.1 eV, has peaks of 1.2 at 4.9 eV, 1.5 at 6.5 eV, 3.7 at 8.4 eV and 3.0 at 10.0 eV.", "A weaker band lies below the main absorption, and the onset at 1 per μm may be either's.", "The remaining notes are on the crystal's structure and ground state.", "The crystal's relaxation moved far from the starting structure.", "The magnetic order is undecided, since the lowest states are too close to rank with confidence.", "The gap depends on the order: in r²SCAN+U and on the same k-points, another state, with a net moment of 1.0 μB per formula unit, has a gap that is 0.08 eV narrower."]}, "run_times": {"this_property": ["HSE06 single point with band energies, 2 runs (20 atoms, 3×3×3 k-mesh, bands at 7 k-points, spin-polarised): 4.4 to 11 min each on 16 vCPUs.", "PBEsol+U single point, 2 runs (20 atoms, 2×2×2 k-mesh, spin-polarised): 26 to 28 s each on 4 vCPUs (Intel Xeon).", "PBEsol+U search for the lowest filling of the orbitals (20 atoms, 2×2×2 k-mesh, spin-polarised, light settings): 1.9 min on 4 vCPUs (Intel Xeon).", "r²SCAN+U single point with independent-particle optics, 2 runs (20 atoms, 5×5×5 k-mesh, spin-polarised): 54 s (1 k-point for the optics, 55 empty bands) and 33 min (96 empty bands, k·p interpolation between the k-points) on 16 vCPUs.", "Together these used 13 vCPU-hours."]}}